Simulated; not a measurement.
{"formula": "Cr3Se4", "space_group": "P-3m1", "property": "band gap", "method": {"name": "HSE06, without phonons or spin–orbit coupling", "program": "dft", "known_error": "In our tests HSE06 and r²SCAN disagreed on which magnets are half-metals, as on Co₂MnSi and Co₂FeSi, and we have no test of one spin's gap against measurement."}, "notes": ["HSE06 exaggerates a metal's splitting of the spins, and can make a half-metal of one that really has no such gap, or no moments.", "The calculation keeps the crystal's symmetry, so it could miss a gap that needs orbitals or charges to order, or atoms to pair.", "The remaining notes are on the crystal's structure and ground state.", "Without a U, r²SCAN+rVV10 can turn an insulating sulfide or selenide with moments into a metal, as r²SCAN did GaV₄S₈ in our tests, though most such metals had no gap in HSE06 either.", "r²SCAN+rVV10 can give a metal moments that are too large, or that the real one lacks, and can choose the wrong order.", "r²SCAN's large moments on Cr made several metals' volumes over 5% too large in our tests."], "caution": "The crystal's structure or ground state is in some doubt; see the notes after the results.", "structure": {"cell": {"a": 3.664, "c": 11.931}, "sites": [["Cr", "1a", 0, 0, 0], ["Cr", "2c", 0, 0, 0.2666], ["Se", "2d", "1/3", "2/3", 0.1295], ["Se", "2d", "1/3", "2/3", 0.626]], "relaxed_in": "r²SCAN+rVV10", "starting_structure": "a calculated one from the Alexandria database"}, "values": {"band_gap_eV": 0.0, "gap_of_one_spin_eV": 1.95}, "ground_state": {"method": "r²SCAN+rVV10", "program": "dft", "energy_above_hull_meV_per_atom": 67, "band_gap_eV": 0.0, "magnetic_order": "ferromagnetic"}, "notes_on_the_results": {"notes": ["It is a half-metal in HSE06: the minority spin has a gap of 1.95 eV, with the Fermi level about 1.1 eV above the gap's lower edge.", "In r²SCAN+rVV10 it is a half-metal too.", "The remaining notes are on the crystal's structure and ground state.", "The crystal lies 67 meV per atom above another structure of this formula, one from the Materials Project in space group C2/m.", "The Cr ions lie on a symmetry axis and, by a rough count from the net moment, may have their d level partly filled, and no run started from a Jahn–Teller distortion that alternates from ion to ion. So r²SCAN+rVV10 could have missed a gap that needs such a distortion, or an order of the orbitals or charges."]}, "run_times": {"this_property": ["HSE06 single point with band energies, 2 runs (7 atoms, 144 k-points, bands at 6 k-points, spin-polarised): 96 s to 1.7 min each on 16 vCPUs (Intel Xeon).", "PBEsol+U single point, 6 runs (7 atoms, 36 k-points, spin-polarised): 5 to 18 s each on 4 vCPUs (Intel Xeon), summing to 74 s.", "PBEsol+U search for the lowest filling of the orbitals (7 atoms, 36 k-points, spin-polarised, light settings): 31 s on 4 vCPUs (Intel Xeon).", "Together these used 59 vCPU-minutes."]}}